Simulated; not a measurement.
{"material": "amorphous SiO₂/largely crystalline HfO₂ with an oxide layer of 50% Ag and 50% Ge", "family": "dipole layers between amorphous silica and largely crystalline hafnia", "design": {"dopant": "Ag", "codopant": "Ge", "share": 50}, "added_cations_1e14_per_cm2": {"Ag": 3.63, "Ge": 3.63}, "method": "Learned potentials made this structure. NEP89 quenched the two films, and PET-MAD relaxed them, and then, with every mass set to 25 u, melted the middle of the stack at 5000 K, held it at 3200 K for 4.5 ps, cooled it to 1400 K in 9 ps and then to 100 K, and relaxed it. r²SCAN at 500 eV (PAW, Γ point, dipole correction) then relaxed it for up to 12 steps, towards 0.12 eV/Å. Atoms tagged 0 stayed where the potentials put them, and those tagged 2 moved as one body. The undoped stacks' and crystalline oxides' values were calculated beforehand in the DFT code, with the same PAW files. A threshold shift is the vacuum step of a blank, which is the same stack with a layer of HfO₂, less this stack's.", "check_against_measurements": "This method missed its check: for six elements, differences between mean shifts were 0.32 V off, where 0.25 was allowed and predicting no change gives 0.44. That supports a large change's direction, and not its size. The other quantities are unchecked. No measured shift was compared for Ag. No measured shift was compared for Ge.", "limits": "There is no silicon channel, gate metal or fixed charge, and the layer was put at the interface by hand. The potentials have no explicit long-range electrostatics. PET-MAD's energies favour large dipoles more than r²SCAN's do, so it probably exaggerates differences between layers. The slab's free faces can set its gap. The melt's height is fixed by an assumed volume for each oxide, which the added thickness mostly repeats.", "note": "This is one small glass. Its step scatters from glass to glass by 0.6 to 1.2 V, depending on the layer, so only the mean of many is a prediction. A state's shares are as the DFT code divides it among the atoms, and another division would give other shares.", "zero_of_the_shifts": "The blank only adds HfO₂ to HfO₂, which should shift nothing, yet its vacuum step lies 0.26 ± 0.05 V from that of the stack with no layer, for an unknown cause. So the zero of these shifts is unsure by about that much, and those from the blank were mostly more negative than the measured ones.", "threshold_shift_of_all_cells_V": {"mean": -0.768, "standard_error": 0.079, "cells": 123, "mean_from_the_stack_with_no_layer": -0.512}, "r2SCAN": {"vacuum_step_hafnia_less_silica_eV": -1.937, "slab_gap_eV": 2.551, "highest_filled_state_shares": {"Si": 0.02, "O": 0.47, "Hf": 0.01, "Ag": 0.5, "Ge": 0.01}, "lowest_empty_state_shares": {"Si": 0.02, "O": 0.39, "Hf": 0.1, "Ag": 0.46, "Ge": 0.02}, "threshold_shift_V": -0.205, "largest_force_left_eV_per_angstrom": 0.092, "dopants": {"Ag": {"effective_coordination_number": 3.17, "oxygen_bond_angstrom": 2.339, "share_of_its_oxygens_on_Si": 0.42, "share_of_its_oxygens_on_Hf": 0.5}, "Ge": {"effective_coordination_number": 4.15, "oxygen_bond_angstrom": 1.771, "share_of_its_oxygens_on_Si": 0.44, "share_of_its_oxygens_on_Hf": 0.44}}, "Si_O_Si_bridges": 43, "oxygens_on_one_Si": 10, "O_O_bonds": 0}, "structure_from_the_learned_potentials": {"cell_angstrom": [10.5, 10.5, 29.0], "elements": "Si Si O O O Si O Si Si O O Si O O Si O O O O O O Si O O Si Si Si Si O O O Si O O O O Si O Si O O O O O Si O O O Si O O Si O Si O O Si O O O Si O Si O O O O O Si O Si O Hf O Hf O O O O O O O O O Hf Hf Hf Hf O O O O O O O Hf Hf Hf O O O O O Hf Hf O O O O Hf O Hf O O O Hf O Hf Hf O Hf O O Hf O O O O Hf Hf Hf O Hf O O O O O Hf O Hf O O O Ag Ag O Ge O Ge Ag Ag O Ge O O O O Ge O O O", "tags": "110100111011100001001011010000100110001000000011011111000101111100111011111111111121212121222112112221222221222212122122121212212121112121111222111111111111111111", "positions_angstrom": [[9.416, 6.577, 11.771], [5.796, 7.591, 9.617], [6.332, 1.3, 5.283], [0.5, 6.449, 11.989], [5.314, 8.679, 8.491], [4.929, 1.329, 6.137], [4.614, 1.239, 12.232], [8.068, 4.202, 10.63], [2.721, 9.634, 13.834], [9.841, 3.925, 7.01], [8.309, 2.777, 11.362], [7.005, 10.03, 14.861], [0.939, 3.714, 11.557], [1.359, 10.039, 5.53], [8.41, 9.022, 7.477], [3.289, 8.158, 5.71], [5.456, 6.79, 6.506], [8.377, 6.228, 13.007], [3.045, 9.826, 7.723], [9.927, 9.384, 7.048], [4.558, 6.67, 10.104], [8.284, 3.799, 7.472], [2.228, 5.216, 13.238], [3.388, 8.141, 14.109], [10.483, 0.13, 6.175], [9.099, 1.407, 11.829], [7.74, 1.018, 6.058], [6.879, 6.454, 7.201], [4.402, 2.863, 6.217], [0.426, 1.409, 7.045], [10.459, 1.296, 10.945], [3.821, 6.833, 6.489], [3.861, 0.31, 5.447], [4.368, 2.857, 14.242], [6.636, 4.563, 14.051], [8.003, 7.577, 6.872], [0.567, 2.962, 7.437], [3.082, 6.84, 7.968], [1.012, 2.44, 10.519], [7.867, 2.301, 7.044], [8.279, 9.181, 9.069], [9.19, 0.723, 5.304], [6.716, 6.516, 8.82], [3.444, 5.372, 5.863], [4.472, 10.071, 8.496], [1.948, 3.514, 6.862], [10.049, 9.768, 16.808], [4.182, 10.407, 10.042], [2.856, 9.693, 6.093], [9.539, 1.619, 13.374], [6.77, 4.863, 11.398], [3.48, 5.831, 9.208], [6.583, 8.392, 10.793], [6.846, 5.644, 12.833], [8.104, 3.951, 9.064], [0.556, 2.949, 9.055], [3.469, 4.04, 6.812], [1.236, 9.805, 14.552], [7.447, 10.14, 6.839], [6.39, 1.025, 14.281], [4.839, 1.346, 13.837], [3.684, 0.324, 14.499], [1.577, 5.232, 11.77], [9.173, 5.382, 10.713], [3.98, 4.497, 8.318], [5.157, 0.792, 7.671], [2.378, 5.458, 10.347], [8.209, 0.07, 11.407], [3.45, 0.606, 11.293], [7.414, 4.981, 6.776], [8.059, 9.119, 10.674], [9.14, 8.092, 11.303], [7.656, 6.622, 19.603], [2.331, 7.532, 16.52], [7.566, 1.239, 19.579], [4.187, 4.693, 18.219], [4.066, 9.997, 17.783], [5.889, 3.654, 16.371], [7.938, 8.124, 18.045], [4.277, 7.524, 18.227], [6.043, 5.306, 19.834], [9.413, 2.541, 20.103], [2.387, 9.512, 23.708], [6.039, 7.864, 19.984], [2.385, 2.828, 22.183], [2.269, 3.912, 18.069], [5.884, 8.077, 22.188], [2.141, 6.17, 15.134], [4.135, 6.674, 21.702], [5.771, 2.502, 19.861], [9.387, 9.508, 23.713], [7.635, 9.196, 21.895], [2.384, 1.452, 23.655], [9.345, 0.048, 19.252], [3.504, 2.2, 17.743], [4.137, 0.163, 23.28], [2.573, 8.623, 18.155], [9.384, 3.931, 18.552], [2.386, 6.703, 23.658], [0.636, 9.196, 21.892], [0.638, 6.675, 21.701], [0.418, 5.138, 18.029], [0.635, 3.946, 21.89], [5.885, 2.829, 22.183], [7.636, 0.162, 23.281], [2.383, 4.261, 23.709], [7.634, 6.676, 21.702], [2.294, 5.25, 19.692], [4.134, 1.425, 21.699], [7.636, 5.412, 23.281], [0.638, 1.424, 21.697], [9.386, 2.828, 22.182], [9.347, 7.888, 20.085], [5.887, 4.257, 23.712], [2.087, 10.473, 19.214], [4.135, 5.412, 23.283], [7.637, 1.424, 21.698], [5.866, 8.867, 17.791], [0.636, 5.412, 23.28], [9.386, 6.699, 23.655], [0.667, 1.323, 19.602], [4.136, 3.946, 21.894], [2.426, 7.74, 20.029], [9.386, 8.078, 22.187], [0.508, 8.023, 18.333], [4.139, 9.198, 21.891], [9.386, 1.448, 23.651], [9.343, 5.307, 20.017], [2.387, 8.079, 22.185], [4.009, 1.056, 19.234], [0.636, 0.163, 23.279], [10.474, 7.32, 15.034], [4.169, 6.206, 19.659], [0.52, 2.566, 18.03], [5.885, 9.506, 23.717], [6.059, 0.048, 19.169], [9.386, 4.259, 23.71], [2.354, 2.485, 20.015], [6.09, 3.93, 18.309], [7.768, 2.598, 18.14], [0.6, 6.438, 19.632], [5.887, 1.446, 23.65], [7.636, 3.946, 21.893], [5.883, 6.698, 23.658], [0.786, 2.982, 14.051], [8.095, 2.895, 14.353], [7.794, 5.212, 17.941], [9.495, 8.972, 18.385], [2.023, 4.446, 16.081], [5.152, 7.61, 14.507], [8.678, 6.348, 16.063], [2.205, 1.13, 16.216], [5.828, 7.588, 16.122], [10.164, 9.044, 15.202], [2.656, 10.021, 12.242], [2.478, 1.754, 10.671], [5.989, 9.109, 13.988], [5.685, 6.718, 13.049], [5.118, 4.268, 14.983], [6.752, 10.102, 16.446], [4.221, 5.78, 15.023], [8.579, 9.587, 14.513]]}, "structure_after_r2SCAN": {"cell_angstrom": [10.5, 10.5, 29.0], "elements": "Si Si O O O Si O Si Si O O Si O O Si O O O O O O Si O O Si Si Si Si O O O Si O O O O Si O Si O O O O O Si O O O Si O O Si O Si O O Si O O O Si O Si O O O O O Si O Si O Hf O Hf O O O O O O O O O Hf Hf Hf Hf O O O O O O O Hf Hf Hf O O O O O Hf Hf O O O O Hf O Hf O O O Hf O Hf Hf O Hf O O Hf O O O O Hf Hf Hf O Hf O O O O O Hf O Hf O O O Ag Ag O Ge O Ge Ag Ag O Ge O O O O Ge O O O", "tags": "110100111011100001001011010000100110001000000011011111000101111100111011111111111121212121222112112221222221222212122122121212212121112121111222111111111111111111", "positions_angstrom": [[9.39, 6.546, 11.789], [5.789, 7.585, 9.613], [6.332, 1.3, 5.283], [0.469, 6.37, 12.06], [5.314, 8.679, 8.491], [4.929, 1.329, 6.137], [4.626, 1.082, 12.182], [8.071, 4.166, 10.617], [2.696, 9.484, 13.686], [9.841, 3.925, 7.01], [8.299, 2.753, 11.36], [7.084, 9.912, 14.708], [0.928, 3.713, 11.542], [1.359, 10.039, 5.53], [8.41, 9.022, 7.477], [3.289, 8.158, 5.71], [5.456, 6.79, 6.506], [8.242, 6.22, 12.931], [3.045, 9.826, 7.723], [9.927, 9.384, 7.048], [4.546, 6.664, 10.098], [8.284, 3.799, 7.472], [2.466, 5.222, 13.0], [3.465, 8.048, 13.851], [10.483, 0.13, 6.175], [9.086, 1.409, 11.862], [7.74, 1.018, 6.058], [6.879, 6.454, 7.201], [4.402, 2.863, 6.217], [0.426, 1.409, 7.045], [10.464, 1.304, 11.008], [3.821, 6.833, 6.489], [3.861, 0.31, 5.447], [4.328, 2.618, 14.187], [6.666, 4.364, 13.844], [8.003, 7.577, 6.872], [0.567, 2.962, 7.437], [3.082, 6.84, 7.968], [1.001, 2.441, 10.524], [7.867, 2.301, 7.044], [8.279, 9.181, 9.069], [9.19, 0.723, 5.304], [6.716, 6.516, 8.82], [3.444, 5.372, 5.863], [4.472, 10.071, 8.496], [1.948, 3.514, 6.862], [10.074, 9.411, 16.679], [4.158, 10.377, 10.023], [2.856, 9.693, 6.093], [9.463, 1.66, 13.421], [6.716, 4.809, 11.257], [3.474, 5.833, 9.19], [6.594, 8.37, 10.793], [6.775, 5.521, 12.708], [8.104, 3.951, 9.064], [0.556, 2.949, 9.055], [3.469, 4.04, 6.812], [1.224, 9.553, 14.428], [7.447, 10.14, 6.839], [6.376, 0.879, 14.245], [4.822, 1.134, 13.781], [3.684, 0.104, 14.425], [1.567, 5.215, 11.678], [9.173, 5.346, 10.733], [3.98, 4.497, 8.318], [5.157, 0.792, 7.671], [2.292, 5.488, 10.239], [8.23, 0.048, 11.431], [3.408, 0.572, 11.246], [7.414, 4.981, 6.776], [8.071, 9.102, 10.678], [9.158, 8.064, 11.294], [7.688, 6.075, 19.282], [2.266, 7.117, 16.161], [7.606, 0.688, 19.277], [4.24, 4.214, 17.854], [4.097, 9.501, 17.498], [6.209, 3.179, 16.073], [7.951, 7.63, 17.763], [4.294, 7.015, 17.871], [6.078, 4.757, 19.528], [9.456, 2.013, 19.775], [2.419, 8.946, 23.386], [6.032, 7.289, 19.663], [2.416, 2.262, 21.86], [2.354, 3.336, 17.858], [5.916, 7.511, 21.866], [2.36, 5.58, 14.953], [4.167, 6.107, 21.38], [5.836, 1.968, 19.605], [9.418, 8.942, 23.391], [7.666, 8.629, 21.573], [2.416, 0.886, 23.333], [9.362, -0.511, 19.071], [3.7, 1.724, 17.512], [4.169, -0.404, 22.958], [2.599, 8.12, 17.814], [9.419, 3.405, 18.228], [2.417, 6.136, 23.336], [0.667, 8.629, 21.57], [0.67, 6.108, 21.379], [0.497, 4.57, 17.763], [0.667, 3.379, 21.568], [5.917, 2.262, 21.86], [7.668, -0.405, 22.959], [2.415, 3.694, 23.387], [7.665, 6.109, 21.38], [2.373, 4.71, 19.407], [4.166, 0.858, 21.376], [7.667, 4.846, 22.959], [0.669, 0.857, 21.375], [9.417, 2.262, 21.86], [9.374, 7.331, 19.774], [5.918, 3.69, 23.39], [2.122, 9.944, 18.921], [4.167, 4.846, 22.961], [7.668, 0.858, 21.376], [5.885, 8.412, 17.508], [0.668, 4.845, 22.958], [9.418, 6.132, 23.333], [0.672, 0.749, 19.286], [4.167, 3.38, 21.572], [2.47, 7.194, 19.695], [9.417, 7.512, 21.864], [0.535, 7.5, 18.052], [4.17, 8.632, 21.569], [9.417, 0.882, 23.329], [9.377, 4.766, 19.694], [2.418, 7.512, 21.863], [4.056, 0.504, 18.959], [0.668, -0.404, 22.956], [10.185, 7.117, 14.782], [4.226, 5.717, 19.322], [0.578, 1.981, 17.7], [5.916, 8.94, 23.394], [6.064, -0.486, 18.958], [9.418, 3.692, 23.388], [2.352, 1.967, 19.687], [6.092, 3.366, 18.056], [7.804, 2.051, 17.849], [0.655, 5.893, 19.315], [5.918, 0.88, 23.328], [7.668, 3.38, 21.57], [5.914, 6.131, 23.335], [0.485, 2.776, 14.481], [8.106, 2.551, 14.912], [7.829, 4.682, 17.652], [9.522, 8.444, 18.134], [1.943, 3.803, 15.779], [5.194, 7.662, 14.154], [8.699, 5.849, 15.784], [1.884, 0.796, 16.023], [5.75, 7.381, 15.758], [10.114, 8.812, 15.012], [2.566, 9.985, 12.142], [2.477, 1.76, 10.658], [6.18, 9.016, 13.685], [5.527, 6.505, 12.902], [5.273, 3.925, 14.83], [6.814, 9.779, 16.289], [4.273, 5.281, 15.143], [8.663, 9.635, 14.351]]}, "run_times": ["melt and quench of 2 cells with the learned potential PET-MAD, 64 runs (162 atoms): 2,078 to 6,622 s each on 4 vCPUs (AMD EPYC, Intel Xeon).", "r²SCAN relaxation, 127 runs (162 atoms): 109 to 910 s each on 16 vCPUs (AMD EPYC, Intel Xeon).", "HSE06 single point, 3 runs (162 atoms): 580 to 706 s each on 16 vCPUs (AMD EPYC)."]}